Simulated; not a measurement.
{"formula": "Sr2Pd3AgSb4", "space_group": "P-4m2", "property": "plasma frequency and Fermi velocity", "method": {"name": "r²SCAN", "program": "The DFT code and BoltzTraP2 26.3.1", "known_error": "In our tests on 28 metals, its plasma frequencies missed the measured ones by 13% in the median and were mostly too high, most of all in the magnets Fe and FeSn, at 1.7 and 2.6 times the measured."}, "notes": ["BoltzTraP2 interpolated the bands from 1440 irreducible k-points. The sums over the Fermi surface are at 300 K, without spin–orbit coupling. The plasma frequency is Drude's, unscreened. All electrons are taken to have one mean free path λ, which isn't calculated. Correlations that make electrons heavier are left out."], "structure": {"cell": {"a": 4.679, "c": 10.965}, "sites": [["Sr", "2g", 0, 0.5, 0.245], ["Pd", "1a", 0, 0, 0], ["Pd", "2g", 0, 0.5, 0.6236], ["Ag", "1b", 0.5, 0.5, 0], ["Sb", "1c", 0.5, 0.5, 0.5], ["Sb", "1d", 0, 0, 0.5], ["Sb", "2g", 0, 0.5, 0.8645]], "relaxed_in": "r²SCAN", "starting_structure": "a calculated one from the Alexandria database"}, "values": {"plasma_frequency_eV": 4.1, "rms_fermi_velocity_1e5_m_per_s": 6.7, "resistivity_times_mean_free_path_1e-16_ohm_m2": 20.4, "lowest_plasma_frequency_eV": 3.41, "highest_plasma_frequency_eV": 4.4, "resistivity_times_mean_free_path_along_best_axis_1e-16_ohm_m2": 17.6, "resistivity_times_mean_free_path_along_worst_axis_1e-16_ohm_m2": 29.9}, "ground_state": {"method": "r²SCAN", "program": "dft", "energy_above_hull_meV_per_atom": 13, "magnetic_order": "none"}, "notes_on_the_results": {"notes": ["The plasma frequency is 4.40 eV in the ab plane and 3.41 along c, with a root mean square of 4.10. On their own k-mesh, these sums have 0.34 states per eV and atom at the Fermi level.", "The resistivity times λ is 17.6 × 10⁻¹⁶ Ω m² in the ab plane and 29.9 along c, with a harmonic mean of 20.4."]}, "run_times": {"this_property": ["r²SCAN single point with band energies (10 atoms, 196 k-points, bands at 40 k-points): 27 s on 4 vCPUs (AMD EPYC).", "r²SCAN single point with band energies, 9 runs (10 atoms, 196 k-points): from 17 s (bands at 93 k-points) to 44 s (bands at 320 k-points) on 16 vCPUs (AMD EPYC), summing to 5.0 min.", "BoltzTraP2, band interpolation and Boltzmann transport, 5 runs (10 atoms, 5 bands): from 5 s (40 irreducible k-points) to 22 s (1,440 irreducible k-points) on 4 vCPUs (AMD EPYC), summing to 50 s.", "Together these used 85 vCPU-minutes."]}}